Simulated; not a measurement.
{"material": "Si₀.₂₁₈₇₅Ge₀.₇₈₁₂₅/Si₀.₈₁₂₅Ge₀.₁₈₇₅ on Ge(001)", "family": "junctions of silicon, germanium and tin", "design": {"substrate": "Ge", "face": "001", "first": "Si0.21875Ge0.78125", "second": "Si0.8125Ge0.1875"}, "junction": "Si₀.₂₁₈₇₅Ge₀.₇₈₁₂₅/Si₀.₈₁₂₅Ge₀.₁₈₇₅ on Ge(001)", "substrate": "Ge", "face": "001", "method": "VASP. Each layer is strained to the substrate's lattice and relaxed in r²SCAN+rVV10. Its band edges are HSE06's, plus the shift that spin–orbit coupling gives the valence edge in r²SCAN. A superlattice of the two, relaxed in r²SCAN, lines them up. An alloy's conduction edge is the centre of its lowest unfolded valley. Its valence edge comes from the centre of its cell's three top levels, split again by the standard three-band formula, with its parents' calculated splitting under this strain and the cell's own strength of spin–orbit coupling.", "check_against_measurements": {"summary": "Against 19 measured junctions on (001), the barrier for holes missed by 0.10 eV on average, which passed narrowly. Most were measured by only one laboratory each, 17 have pure silicon as one side, and only three differ in tin, by up to 10%. The four barriers for electrons all join silicon to alloys with at most 35% germanium, so those in germanium-rich or tin alloys are unchecked, as are junctions of germanium with its tin alloys, the (110) face and the gaps.", "properties": {"barrier for holes": {"bar": "met", "least_change_taken_as_resolved": "0.2 eV"}, "barrier for electrons": {"bar": "missed, with only four measured junctions against the six needed, though those were 0.05 eV off on average", "least_change_taken_as_resolved": "0.2 eV"}}}, "limits": "The atoms are at rest and the interfaces abrupt. Each layer is taken as coherent and uniform, whether or not it could be grown so. This method's gaps are mostly too small, by up to about 0.3 eV in cubic III–V compounds, 0.5 in cubic II–VI ones and 0.9 in ZnO, so it can close a narrow gap that is really open. Against the centre of the top levels in cells of 256 atoms, in r²SCAN without spin–orbit coupling, an alloy's valence edge was mostly within 0.04 eV, but up to 0.12 too low in alloys of very unlike anions, whose highest, partly localised level lay up to 0.18 above it. The small cell also mixes the valleys, so the conduction edge can lie 0.3 eV above the cell's lowest level, and is then uncertain by about 0.1.", "definition": "A barrier is the step in energy that a carrier meets in passing from the first layer into the second, as the mean of the superlattice's two interfaces. For electrons it is the second layer's conduction edge less the first's, and for holes the first layer's valence edge less the second's.", "barriers_eV": {"HSE06": {"electrons": -0.593, "holes": 0.246}, "HSE06 with spin–orbit coupling": {"electrons": -0.593, "holes": 0.293}}, "alignment_as_calculated": "of type II, with electrons in the second layer and holes in the first, whose edges lie 0.22 eV apart", "first_layer": {"material": "Si0.21875Ge0.78125", "cell": "one special quasirandom structure of 32 atoms", "unstrained_a_by_Vegards_law_A": 5.602, "mean_strain_in_plane_percent": 0.86, "strain_along_growth_axis_percent": -0.77, "mean_tensile_stress_in_plane_GPa": 1.4, "mean_bond_lengths_A": {"Ge–Ge": 2.451, "Si–Ge": 2.41, "Si–Si": 2.38}, "band_gap_eV": {"HSE06": 0.864, "HSE06 with spin–orbit coupling": 0.813}, "HSE06_valleys_above_conduction_edge_eV": {"Δ": [0.16, 0.16, 0.0], "L": [0.11, 0.1, 0.1, 0.08], "X": [0.28, 0.3, 0.12], "Γ": [0.53]}, "splitting_of_top_two_valence_bands_from_its_parents_under_this_strain_eV": 0.085, "small_cells_own_highest_level_above_the_valence_edge_eV": 0.002, "structure_before_relaxing": {"cell_A": [[7.99, 0.0, 0.0], [0.0, 7.99, 0.0], [0.0, 0.0, 11.114]], "symbols": ["Ge", "Si", "Ge", "Si", "Ge", "Si", "Ge", "Si", "Ge", "Ge", "Si", "Ge", "Ge", "Ge", "Ge", "Ge", "Si", "Si", "Ge", "Ge", "Ge", "Ge", "Ge", "Ge", "Ge", "Ge", "Ge", "Ge", "Ge", "Ge", "Ge", "Ge"], "positions_A": [[0.0, 0.0, 0.695], [1.998, 0.0, 2.084], [1.998, 1.998, 3.473], [0.0, 1.998, 4.863], [0.0, 0.0, 6.252], [1.998, 0.0, 7.641], [1.998, 1.998, 9.031], [0.0, 1.998, 10.42], [0.0, 3.995, 0.695], [1.998, 3.995, 2.084], [1.998, 5.993, 3.473], [0.0, 5.993, 4.863], [0.0, 3.995, 6.252], [1.998, 3.995, 7.641], [1.998, 5.993, 9.031], [0.0, 5.993, 10.42], [3.995, 0.0, 0.695], [5.993, 0.0, 2.084], [5.993, 1.998, 3.473], [3.995, 1.998, 4.863], [3.995, 0.0, 6.252], [5.993, 0.0, 7.641], [5.993, 1.998, 9.031], [3.995, 1.998, 10.42], [3.995, 3.995, 0.695], [5.993, 3.995, 2.084], [5.993, 5.993, 3.473], [3.995, 5.993, 4.863], [3.995, 3.995, 6.252], [5.993, 3.995, 7.641], [5.993, 5.993, 9.031], [3.995, 5.993, 10.42]]}, "structure_after_relaxing": {"cell_A": [[7.99, 0.0, 0.0], [0.0, 7.99, 0.0], [0.0, 0.0, 11.118]], "symbols": ["Ge", "Si", "Ge", "Si", "Ge", "Si", "Ge", "Si", "Ge", "Ge", "Si", "Ge", "Ge", "Ge", "Ge", "Ge", "Si", "Si", "Ge", "Ge", "Ge", "Ge", "Ge", "Ge", "Ge", "Ge", "Ge", "Ge", "Ge", "Ge", "Ge", "Ge"], "positions_A": [[0.004, 0.022, 0.723], [2.015, -0.017, 2.085], [1.975, 1.966, 3.469], [0.005, 1.981, 4.851], [0.032, 0.024, 6.248], [1.989, 0.009, 7.644], [1.974, 1.962, 9.047], [0.008, 1.984, 10.436], [0.01, 3.972, 0.671], [1.989, 4.015, 2.107], [1.997, 6.024, 3.442], [0.03, 6.011, 4.829], [0.005, 3.972, 6.211], [1.993, 3.986, 7.649], [1.997, 6.027, 9.016], [0.004, 6.005, 10.428], [3.992, 0.001, 0.75], [5.975, 0.007, 2.064], [6.016, 1.96, 3.475], [3.991, 1.986, 4.859], [3.964, 0.002, 6.278], [6.002, 0.005, 7.638], [6.016, 1.989, 9.069], [3.986, 1.959, 10.459], [3.986, 3.994, 0.701], [6.002, 3.986, 2.084], [5.993, 6.027, 3.445], [3.964, 6.007, 4.836], [3.99, 3.995, 6.241], [5.997, 3.99, 7.643], [5.993, 6.001, 9.039], [3.991, 6.031, 10.451]]}}, "second_layer": {"material": "Si0.8125Ge0.1875", "cell": "one special quasirandom structure of 32 atoms", "unstrained_a_by_Vegards_law_A": 5.473, "mean_strain_in_plane_percent": 3.23, "strain_along_growth_axis_percent": -2.65, "mean_tensile_stress_in_plane_GPa": 5.3, "mean_bond_lengths_A": {"Ge–Ge": 2.467, "Si–Ge": 2.422, "Si–Si": 2.388}, "band_gap_eV": {"HSE06": 0.518, "HSE06 with spin–orbit coupling": 0.513}, "HSE06_valleys_above_conduction_edge_eV": {"Δ": [0.54, 0.54, 0.0], "X": [0.61, 0.62, 0.19], "L": [0.9, 0.89, 0.89, 0.9], "Γ": [2.26]}, "splitting_of_top_two_valence_bands_from_its_parents_under_this_strain_eV": 0.383, "small_cells_own_highest_level_above_the_valence_edge_eV": -0.007, "structure_before_relaxing": {"cell_A": [[7.99, 0.0, 0.0], [0.0, 7.99, 0.0], [0.0, 0.0, 10.623]], "symbols": ["Si", "Si", "Si", "Si", "Si", "Si", "Ge", "Si", "Si", "Ge", "Si", "Si", "Si", "Si", "Si", "Si", "Si", "Ge", "Ge", "Si", "Si", "Si", "Si", "Ge", "Si", "Si", "Si", "Si", "Si", "Si", "Si", "Ge"], "positions_A": [[0.0, 0.0, 0.664], [1.998, 0.0, 1.992], [1.998, 1.998, 3.32], [0.0, 1.998, 4.648], [0.0, 0.0, 5.976], [1.998, 0.0, 7.304], [1.998, 1.998, 8.631], [0.0, 1.998, 9.959], [0.0, 3.995, 0.664], [1.998, 3.995, 1.992], [1.998, 5.993, 3.32], [0.0, 5.993, 4.648], [0.0, 3.995, 5.976], [1.998, 3.995, 7.304], [1.998, 5.993, 8.631], [0.0, 5.993, 9.959], [3.995, 0.0, 0.664], [5.993, 0.0, 1.992], [5.993, 1.998, 3.32], [3.995, 1.998, 4.648], [3.995, 0.0, 5.976], [5.993, 0.0, 7.304], [5.993, 1.998, 8.631], [3.995, 1.998, 9.959], [3.995, 3.995, 0.664], [5.993, 3.995, 1.992], [5.993, 5.993, 3.32], [3.995, 5.993, 4.648], [3.995, 3.995, 5.976], [5.993, 3.995, 7.304], [5.993, 5.993, 8.631], [3.995, 5.993, 9.959]]}, "structure_after_relaxing": {"cell_A": [[7.99, 0.0, 0.0], [0.0, 7.99, 0.0], [0.0, 0.0, 10.656]], "symbols": ["Si", "Si", "Si", "Si", "Si", "Si", "Ge", "Si", "Si", "Ge", "Si", "Si", "Si", "Si", "Si", "Si", "Si", "Ge", "Ge", "Si", "Si", "Si", "Si", "Ge", "Si", "Si", "Si", "Si", "Si", "Si", "Si", "Ge"], "positions_A": [[0.024, -0.006, 0.645], [1.991, -0.001, 2.008], [1.994, 1.973, 3.356], [0.026, 1.997, 4.693], [-0.003, -0.008, 5.988], [1.99, -0.029, 7.301], [1.97, 2.001, 8.632], [-0.026, 1.998, 10.0], [-0.026, 4.003, 0.645], [1.99, 3.995, 2.008], [1.994, 6.017, 3.354], [-0.003, 5.992, 4.665], [0.005, 4.002, 5.988], [1.99, 4.024, 7.301], [1.972, 5.989, 8.633], [0.003, 5.993, 9.973], [3.972, -0.007, 0.687], [6.0, -0.03, 1.993], [5.995, 2.024, 3.358], [3.969, 1.997, 4.695], [3.998, -0.008, 6.0], [6.001, -0.001, 7.316], [6.019, 1.994, 8.634], [4.022, 1.998, 10.003], [4.02, 4.004, 0.686], [5.999, 4.024, 1.994], [5.996, 5.968, 3.354], [3.998, 5.992, 4.667], [3.991, 4.002, 6.0], [6.001, 3.996, 7.316], [6.018, 5.996, 8.633], [3.992, 5.993, 9.975]]}}, "superlattice_before_relaxing": {"cell_A": [[7.99, 0.0, 0.0], [0.0, 7.99, 0.0], [0.0, 0.0, 32.661]], "symbols": ["Ge", "Si", "Ge", "Si", "Ge", "Si", "Ge", "Si", "Ge", "Ge", "Si", "Ge", "Ge", "Ge", "Ge", "Ge", "Si", "Si", "Ge", "Ge", "Ge", "Ge", "Ge", "Ge", "Ge", "Ge", "Ge", "Ge", "Ge", "Ge", "Ge", "Ge", "Ge", "Si", "Ge", "Si", "Ge", "Ge", "Si", "Ge", "Si", "Si", "Ge", "Ge", "Ge", "Ge", "Ge", "Ge", "Si", "Si", "Si", "Si", "Si", "Si", "Ge", "Si", "Si", "Ge", "Si", "Si", "Si", "Si", "Si", "Si", "Si", "Ge", "Ge", "Si", "Si", "Si", "Si", "Ge", "Si", "Si", "Si", "Si", "Si", "Si", "Si", "Ge", "Si", "Si", "Si", "Si", "Si", "Ge", "Si", "Si", "Si", "Ge", "Ge", "Si", "Si", "Si", "Si", "Si"], "positions_A": [[0.004, 0.022, 0.723], [2.015, 7.973, 2.085], [1.975, 1.966, 3.469], [0.005, 1.981, 4.851], [0.032, 0.024, 6.248], [1.989, 0.009, 7.644], [1.974, 1.962, 9.047], [0.008, 1.984, 10.436], [0.01, 3.972, 0.671], [1.989, 4.015, 2.107], [1.997, 6.024, 3.442], [0.03, 6.011, 4.829], [0.005, 3.972, 6.211], [1.993, 3.986, 7.649], [1.997, 6.027, 9.016], [0.004, 6.005, 10.428], [3.992, 0.001, 0.75], [5.975, 0.007, 2.064], [6.016, 1.96, 3.475], [3.991, 1.986, 4.859], [3.964, 0.002, 6.278], [6.002, 0.005, 7.638], [6.016, 1.989, 9.069], [3.986, 1.959, 10.459], [3.986, 3.994, 0.701], [6.002, 3.986, 2.084], [5.993, 6.027, 3.445], [3.964, 6.007, 4.836], [3.99, 3.995, 6.241], [5.997, 3.99, 7.643], [5.993, 6.001, 9.039], [3.991, 6.031, 10.451], [0.004, 0.022, 11.841], [2.015, 7.973, 13.203], [1.975, 1.966, 14.586], [0.005, 1.981, 15.969], [0.01, 3.972, 11.789], [1.989, 4.015, 13.225], [1.997, 6.024, 14.56], [0.03, 6.011, 15.947], [3.992, 0.001, 11.868], [5.975, 0.007, 13.182], [6.016, 1.96, 14.593], [3.991, 1.986, 15.977], [3.986, 3.994, 11.819], [6.002, 3.986, 13.202], [5.993, 6.027, 14.563], [3.964, 6.007, 15.954], [0.024, 7.984, 17.322], [1.991, 7.99, 18.685], [1.994, 1.973, 20.033], [0.026, 1.997, 21.37], [7.988, 7.982, 22.665], [1.99, 7.961, 23.978], [1.97, 2.001, 25.309], [7.965, 1.998, 26.677], [7.964, 4.003, 17.322], [1.99, 3.995, 18.685], [1.994, 6.017, 20.031], [7.988, 5.992, 21.342], [0.005, 4.002, 22.665], [1.99, 4.024, 23.978], [1.972, 5.989, 25.31], [0.003, 5.993, 26.65], [3.972, 7.983, 17.363], [6.0, 7.961, 18.67], [5.995, 2.024, 20.035], [3.969, 1.997, 21.372], [3.998, 7.982, 22.677], [6.001, 7.99, 23.993], [6.019, 1.994, 25.311], [4.022, 1.998, 26.68], [4.02, 4.004, 17.363], [5.999, 4.024, 18.67], [5.996, 5.968, 20.031], [3.998, 5.992, 21.344], [3.991, 4.002, 22.677], [6.001, 3.996, 23.993], [6.018, 5.996, 25.31], [3.992, 5.993, 26.652], [0.024, 7.984, 27.979], [1.991, 7.99, 29.341], [1.994, 1.973, 30.689], [0.026, 1.997, 32.026], [7.964, 4.003, 27.979], [1.99, 3.995, 29.341], [1.994, 6.017, 30.687], [7.988, 5.992, 31.999], [3.972, 7.983, 28.02], [6.0, 7.961, 29.326], [5.995, 2.024, 30.691], [3.969, 1.997, 32.028], [4.02, 4.004, 28.02], [5.999, 4.024, 29.327], [5.996, 5.968, 30.688], [3.998, 5.992, 32.001]]}, "superlattice_after_relaxing": {"cell_A": [[7.99, 0.0, 0.0], [0.0, 7.99, 0.0], [0.0, 0.0, 32.661]], "symbols": ["Ge", "Si", "Ge", "Si", "Ge", "Si", "Ge", "Si", "Ge", "Ge", "Si", "Ge", "Ge", "Ge", "Ge", "Ge", "Si", "Si", "Ge", "Ge", "Ge", "Ge", "Ge", "Ge", "Ge", "Ge", "Ge", "Ge", "Ge", "Ge", "Ge", "Ge", "Ge", "Si", "Ge", "Si", "Ge", "Ge", "Si", "Ge", "Si", "Si", "Ge", "Ge", "Ge", "Ge", "Ge", "Ge", "Si", "Si", "Si", "Si", "Si", "Si", "Ge", "Si", "Si", "Ge", "Si", "Si", "Si", "Si", "Si", "Si", "Si", "Ge", "Ge", "Si", "Si", "Si", "Si", "Ge", "Si", "Si", "Si", "Si", "Si", "Si", "Si", "Ge", "Si", "Si", "Si", "Si", "Si", "Ge", "Si", "Si", "Si", "Ge", "Ge", "Si", "Si", "Si", "Si", "Si"], "positions_A": [[0.004, -0.011, 0.717], [2.02, 7.962, 2.076], [1.974, 1.964, 3.455], [0.005, 1.981, 4.842], [0.031, 0.026, 6.245], [1.988, 0.009, 7.647], [1.972, 1.961, 9.053], [0.009, 1.983, 10.446], [0.017, 4.004, 0.671], [1.995, 4.026, 2.109], [2.004, 6.027, 3.447], [0.028, 6.012, 4.822], [0.004, 3.972, 6.207], [1.991, 3.985, 7.651], [1.996, 6.028, 9.022], [0.005, 6.007, 10.441], [3.99, -0.003, 0.721], [5.97, 0.003, 2.052], [6.016, 1.961, 3.461], [3.99, 1.985, 4.85], [3.964, 0.005, 6.28], [6.002, 0.006, 7.642], [6.017, 1.987, 9.078], [3.986, 1.958, 10.468], [3.978, 3.997, 0.676], [5.995, 3.991, 2.07], [5.985, 6.028, 3.44], [3.965, 6.008, 4.843], [3.991, 3.992, 6.243], [5.998, 3.988, 7.647], [5.994, 6.001, 9.046], [3.99, 6.033, 10.463], [0.006, 0.025, 11.857], [2.016, 7.976, 13.225], [1.976, 1.97, 14.615], [0.002, 1.984, 16.003], [0.01, 3.969, 11.801], [1.989, 4.012, 13.239], [1.995, 6.021, 14.57], [0.034, 6.01, 15.97], [3.99, 0.002, 11.883], [5.975, 0.008, 13.196], [6.015, 1.958, 14.613], [3.995, 1.99, 16.015], [3.987, 3.993, 11.832], [6.003, 3.985, 13.218], [5.995, 6.03, 14.577], [3.961, 6.003, 15.967], [0.035, 8.01, 17.34], [1.996, 7.993, 18.698], [2.001, 1.976, 20.038], [0.023, 1.999, 21.36], [7.985, 7.982, 22.655], [1.988, 7.961, 23.971], [1.97, 2.003, 25.305], [7.963, 2.001, 26.674], [7.975, 3.979, 17.308], [1.994, 3.992, 18.68], [1.994, 6.013, 20.028], [7.985, 5.99, 21.334], [0.004, 4.002, 22.658], [1.989, 4.025, 23.97], [1.97, 5.987, 25.303], [0.002, 5.989, 26.647], [3.961, 7.981, 17.356], [5.995, 7.962, 18.659], [5.99, 2.027, 20.023], [3.972, 1.999, 21.373], [4.001, 7.981, 22.672], [6.003, 7.989, 23.988], [6.02, 1.995, 25.305], [4.024, 1.999, 26.674], [4.011, 4.007, 17.335], [5.997, 4.023, 18.644], [5.997, 5.965, 20.015], [4.001, 5.989, 21.337], [3.993, 4.004, 22.675], [6.003, 3.996, 23.987], [6.02, 5.995, 25.304], [3.992, 5.991, 26.644], [0.022, 7.983, 27.968], [1.99, 7.989, 29.325], [1.996, 1.96, 30.681], [0.033, 1.986, 32.014], [7.963, 4.003, 27.987], [1.995, 3.995, 29.347], [1.998, 6.028, 30.682], [7.993, 6.003, 31.984], [3.973, 7.982, 28.009], [6.0, 7.96, 29.317], [5.993, 2.013, 30.696], [3.962, 1.961, 32.027], [4.021, 4.004, 28.019], [5.994, 4.025, 29.339], [5.992, 5.979, 30.694], [3.992, 6.027, 32.008]]}, "run_times": ["r²SCAN+rVV10 relaxation of a strained layer in VASP, 2 runs (32 atoms): 745 to 1,941 s each on 16 vCPUs (AMD EPYC, Intel Xeon).", "r²SCAN and HSE06 levels of a strained layer in VASP, 2 runs (32 atoms): 601 to 2,188 s each on 16 vCPUs (AMD EPYC).", "r²SCAN levels of a strained layer, without and with spin–orbit coupling, in VASP, 2 runs (32 atoms): 301 to 954 s each on 16 vCPUs (AMD EPYC, Intel Xeon).", "r²SCAN relaxation of the superlattice in VASP (96 atoms): 818 s on 60 vCPUs (Intel Xeon)."]}